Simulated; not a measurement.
{"film": "amorphous In–Zn oxide (In:Zn = 1:2)", "defect": "an oxygen vacancy", "method": "Plane-wave PAW DFT in VASP 6.6.1, with the potentials In_d, Ga_d_GW, Zn, O and H, at 450 eV, in a periodic amorphous cell of about 72 metal atoms, made self-consistent at the one k-point (¼, ¼, ¼). Each run begins with a rough one in PBEsol, which in a charged cell gives a BRMIX warning, as it starts from neutral atoms. Every run is a single point at a structure that r²SCAN relaxed in our DFT code, in a cell that a learned potential had quenched. A defect's structure is a minimum from a search about one site. It needn't be the lowest there, nor its charge the stable one. The cell has one defect for about 100 O, and a uniform background cancels any charge. Its O are matched to the perfect film's by the least movement, which also names any vacant site, and a distance from the defect is from the nearest of that site and its H. The O K edge is the absorption of X-rays by one O's 1s electron, in the dipole approximation, as the mean of three polarisations. The cell is made self-consistent, without spin, with a whole 1s electron or half of one taken from that O and from the cell, in the meta-GGA r²SCAN or LAK. With that density held, the empty levels are found at four special k-points. A line's energy is its level, plus the cost in total energy of the whole hole in the same functional, plus one constant for each method, which puts crystalline ZnO's highest peak at 537.6 eV, the median of seven published spectra, which span 1.1 eV. Lines are Gaussians, 1 eV wide at half height, and there are no vibrations or excitations of a second electron. Everything is for 528 to 548 eV. The edge is where the cross-section first reaches 0.25 Mb, the mean energy is weighted by it, and a peak is a maximum that stands out by 3% of the highest. An initial-state shift is the depth of r²SCAN's 1s level with no hole, less the mean in the perfect cell. For that, the levels of the half of the atoms that lie furthest from the defect are aligned with the perfect cell's. The O is the hydroxyl's, or at a vacancy the one within 4 Å whose level the vacancy changes most, up or down. It's compared with the O at the same site of the perfect film. A film's spectrum would be the mean over all its O. In, Ga and Zn count as bonded to O within 2.65, 2.35 and 2.5 Å, and to H within 2.45, 2.2 and 2.25, and H to O within 1.3.", "film's_making": "The film is modelled by 7 cubic, periodic and stoichiometric cells of 156 atoms, with no surface and no hydrogen of their own. A learned potential cooled each from a melt, at 10 K/ps from 1,900 to 700 K, at no pressure. 1 more of this film's cells was dropped for beginning to crystallise. r²SCAN relaxed the cells to zero pressure, though a cube keeps a shear stress of about 1 GPa, and aged them: it put a vacancy (neutral, and +2) or a proton at each O, or a hydride beside each metal atom, relaxed, undid that and relaxed again, and kept any form that was over 0.04 eV lower with no O–O or metal–metal bond. A wider search can still find lower ones. A sputtered or ALD film isn't made so, and its structure may differ.", "known_errors": "At three sites in r²SCAN with a whole hole, a 3×3×3 mesh in place of the four k-points changed the cross-section by 1% on average, and moved the edge and peaks by at most 0.1 eV, though a faint peak can come or go. No larger cell was tried, and no second code has repeated a spectrum.", "lab_check": "Six measured peaks of crystalline β-Ga₂O₃, In₂O₃ and Mg(OH)₂ were compared with our nearest ones. On the scale that we had fixed beforehand, from the highest peaks of ZnO and MgO, r²SCAN's with a whole hole were 1.0 eV off on average, or 30% of the peaks' spacing, which misses our bar of 15%. That matched different peaks of MgO, so after seeing the spectra we set the scale here on ZnO alone. On it the miss is 0.5 eV (15%) with a whole hole in either functional, which is no fresh test. Half a hole does as well on the oxides, but gives no separate first peak in the hydroxide. The heights weren't checked, and we found no measured spectrum of a film like these or of a defect.", "series": "O K edges: oxygen vacancies in amorphous In–Zn oxide (In:Zn = 1:2)", "cell": {"name": "cell 3, site 80", "atoms_with_no_defect": "In24 Zn48 O84", "side_Å": 12.44, "film's_density_g/cm³": 6.17}, "charge": "0", "metals_about_the_vacant_site_in_the_perfect_film": "Zn4", "atoms_within_4_Å_of_the_defect_or_described_below,_by_their_numbers_in_this_cell,_xyz_in_Å": "the vacant site: 0.00 0.00 0.00; Zn 32: 1.08 -0.42 0.85; Zn 71: -1.07 1.12 0.50; Zn 56: -0.79 -0.94 -1.18; Zn 41: 1.10 1.55 -1.35; O 143: 2.50 0.17 -0.62; O 114: 0.15 0.17 -2.66; O 87: -1.02 2.26 -1.25; O 97: -2.52 -1.55 -0.38; O 86: 1.59 0.75 2.44; O 154: 1.44 -2.23 1.60; Zn 62: 1.95 -0.78 -2.31; O 104: -0.80 2.65 1.72; O 120: 1.46 2.99 -0.01; Zn 50: 1.15 2.63 1.87; O 113: -3.01 1.43 0.87; O 100: -0.88 -2.38 -2.62; O 117: 2.01 -2.61 -1.62; Zn 26: -3.80 0.07 -0.28; Zn 64: -2.76 -2.33 1.42; Zn 45: -1.01 1.83 -3.27; Zn 70: 1.72 -3.51 0.15", "about_this_form": ["In r²SCAN this form's highest filled level lies 0.3 to 0.7 eV under the conduction edge. "], "O": "atom 114", "is": "the most changed O within 4 Å", "neighbours_(and_how_many_O_each_metal_has)": "Zn at 2.07 Å (3 O), Zn at 2.07 Å (4 O), Zn at 2.11 Å (5 O), Zn at 2.13 Å (5 O), Zn at 2.32 Å (5 O)", "from_the_defect_Å": 2.67, "in_the_perfect_film": "Zn at 2.05 Å (5 O), Zn at 2.08 Å (4 O), Zn at 2.09 Å (4 O), Zn at 2.11 Å (5 O), Zn at 2.36 Å (6 O)", "moved_from_there_Å": 0.22, "initial-state_shift_in_r²SCAN_eV": 0.17, "of_which_the_change_from_the_perfect_film_eV": 0.19, "absorption_in_the_perfect_film": {"cross-section_in_Mb_at_every_0.5_eV_from_528_eV": {"r²SCAN, whole hole": "0.00 0.00 0.00 0.00 0.01 0.02 0.07 0.17 0.32 0.52 0.82 1.24 1.45 1.20 0.89 0.68 0.60 0.61 0.62 0.60 0.57 0.56 0.59 0.62 0.65 0.60 0.52 0.51 0.48 0.41 0.39 0.37 0.35 0.33 0.31 0.31 0.34 0.38 0.36 0.31 0.28", "r²SCAN, half a hole": "0.00 0.00 0.00 0.01 0.03 0.07 0.14 0.22 0.32 0.46 0.77 1.26 1.49 1.33 1.06 0.86 0.83 0.82 0.79 0.75 0.70 0.68 0.72 0.80 0.81 0.71 0.67 0.66 0.57 0.54 0.50 0.47 0.44 0.39 0.37 0.40 0.44 0.43 0.37 0.33 0.31", "LAK, whole hole": "0.00 0.00 0.00 0.00 0.01 0.03 0.09 0.19 0.35 0.56 0.88 1.29 1.41 1.11 0.81 0.64 0.57 0.58 0.59 0.58 0.55 0.55 0.57 0.59 0.61 0.58 0.50 0.48 0.46 0.40 0.38 0.36 0.35 0.33 0.31 0.30 0.34 0.37 0.35 0.30 0.27"}, "peaks_in_eV_(and_Mb)": {"r²SCAN, whole hole": "533.9 (1.45), 540.0 (0.65), 546.6 (0.38)", "r²SCAN, half a hole": "534.0 (1.49), 539.8 (0.82), 546.1 (0.45)", "LAK, whole hole": "533.8 (1.43), 540.0 (0.61), 546.6 (0.37)"}, "edge_eV": {"r²SCAN, whole hole": 531.78, "r²SCAN, half a hole": 531.65, "LAK, whole hole": 531.7}, "mean_energy_eV": {"r²SCAN, whole hole": 538.23, "r²SCAN, half a hole": 538.39, "LAK, whole hole": 538.17}}, "absorption_with_the_defect": {"cross-section_in_Mb_at_every_0.5_eV_from_528_eV": {"r²SCAN, whole hole": "0.00 0.00 0.00 0.00 0.02 0.05 0.11 0.25 0.44 0.59 0.81 1.16 1.35 1.12 0.81 0.63 0.60 0.65 0.71 0.70 0.62 0.55 0.50 0.46 0.49 0.50 0.48 0.50 0.53 0.49 0.44 0.39 0.36 0.34 0.32 0.34 0.39 0.43 0.38 0.30 0.28", "r²SCAN, half a hole": "0.00 0.00 0.00 0.03 0.06 0.11 0.20 0.34 0.46 0.59 0.85 1.23 1.38 1.21 0.94 0.80 0.82 0.89 0.91 0.86 0.77 0.67 0.60 0.61 0.62 0.59 0.60 0.65 0.64 0.59 0.52 0.46 0.42 0.39 0.40 0.46 0.51 0.47 0.37 0.32 0.33", "LAK, whole hole": "0.00 0.00 0.00 0.00 0.02 0.06 0.13 0.29 0.47 0.61 0.86 1.20 1.30 1.03 0.74 0.59 0.58 0.63 0.67 0.66 0.58 0.53 0.48 0.44 0.47 0.48 0.47 0.48 0.50 0.47 0.42 0.37 0.35 0.33 0.32 0.34 0.38 0.41 0.37 0.29 0.27"}, "peaks_in_eV_(and_Mb)": {"r²SCAN, whole hole": "533.9 (1.35), 537.2 (0.71), 542.0 (0.53), 546.5 (0.43)", "r²SCAN, half a hole": "533.9 (1.38), 536.8 (0.91), 541.6 (0.66), 546.0 (0.52)", "LAK, whole hole": "533.8 (1.32), 537.1 (0.68), 542.0 (0.50), 546.5 (0.41)"}, "edge_eV": {"r²SCAN, whole hole": 531.5, "r²SCAN, half a hole": 531.17, "LAK, whole hole": 531.4}, "mean_energy_eV": {"r²SCAN, whole hole": 538.24, "r²SCAN, half a hole": 538.3, "LAK, whole hole": 538.17}}, "change_from_the_perfect_film_eV": {"edge": {"r²SCAN, whole hole": -0.28, "r²SCAN, half a hole": -0.48, "LAK, whole hole": -0.3}, "mean energy": {"r²SCAN, whole hole": 0.02, "r²SCAN, half a hole": -0.09, "LAK, whole hole": 0.01}}, "run_times": ["r²SCAN ground state, with core levels and field gradients, in VASP, 2 runs (155 to 156 atoms): 456 to 632 s each on 16 vCPUs (AMD EPYC, Intel Xeon).", "r²SCAN single point with a core hole, and its absorption at that density, in VASP, 2 runs (155 to 156 atoms): 1,590 to 1,690 s each on 16 vCPUs (AMD EPYC, Intel Xeon).", "r²SCAN single point with half a core hole, and its absorption at that density, in VASP, 2 runs (155 to 156 atoms): 1,626 to 1,790 s each on 16 vCPUs (AMD EPYC, Intel Xeon).", "LAK single point with a core hole, and its absorption at that density, in VASP, 2 runs (155 to 156 atoms): 1,565 to 1,590 s each on 16 vCPUs (Intel Xeon).", "LAK ground state, with core levels and field gradients, in VASP, 2 runs (155 to 156 atoms): 844 to 849 s each on 16 vCPUs (AMD EPYC, Intel Xeon)."]}